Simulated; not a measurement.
{"formula": "Li3SbS4", "space_group": "I-42m", "property": "orbital make-up of the electronic states", "method": {"name": "r²SCAN, with Löwdin's projections of the states", "program": "our DFT code", "known_error": "In our tests on 61 crystals, our DFT code and VASP agreed within 0.05 eV on a centre and 1 point on a share nine times in ten, but another choice of orbitals often changes a share by 10 to 60% of itself, and typically moves a centre by 0.1 eV, or by 0.3 for an early metal's d and 0.7 for a metal's p."}, "notes": ["Our DFT code projects the states on free atoms' orbitals, made orthogonal by Löwdin's method, and our own script averages over energy, so counts and shares are approximate.", "A shell's centre is the mean energy of the middle 80% of its filled states, over all its element's atoms, and its marks are the means around their 10% and 90% points. Its count includes its share of the bonds, so a formally empty shell has one too.", "Energies are from the valence-band top, and states are counted down to −17 eV. A shell may have gaps between its marks, so its centre is a mean and needn't be a level. Weight in a distant band can pull a mark far out, and the centre too.", "The shares of the highest filled and the lowest empty state are means over any states that are degenerate with them. Those within 0.3 eV can differ, since a flatter band nearby can outweigh that state.", "The rest of the states lies in shells that aren't named, such as most elements' outer s, or in no orbital, as between the atoms. Most metals' empty p shells aren't projected on, so their neighbours' counts and shares take in part of that weight.", "These states are calculated without spin–orbit coupling, which would split Sb 5p.", "The remaining notes are on the crystal's structure and ground state.", "The gap in r²SCAN is typically 20 to 30% too narrow, by our tests."], "values": {"filled_shells": {"Sb 5s": {"electrons_per_atom": 1.3, "centre_eV": -9.99, "lower_mark_eV": -13.3, "upper_mark_eV": -7.1}, "Sb 5p": {"electrons_per_atom": 2.4, "centre_eV": null, "lower_mark_eV": null, "upper_mark_eV": -2.9}, "S 3p": {"electrons_per_atom": 4.9, "centre_eV": -1.31, "lower_mark_eV": -3.7, "upper_mark_eV": -0.2}}, "shares_within_0.3_eV_of_the_valence_band_top_percent": {"S 3p": 98, "the rest": 2}, "shares_within_0.3_eV_of_the_conduction_band_bottom_percent": {"S 3p": 60, "Sb 5s": 28, "the rest": 11}, "shares_of_the_highest_filled_state_percent": {"S 3p": 98, "the rest": 2}, "shares_of_the_lowest_empty_state_percent": {"S 3p": 60, "Sb 5s": 30, "the rest": 10}}, "structure": {"cell": {"a": 5.653, "c": 10.911}, "sites": [["Li", "2a", 0, 0, 0], ["Li", "4d", 0, 0.5, 0.25], ["Sb", "2b", 0, 0, 0.5], ["S", "8i", 0.2389, 0.2389, 0.3746]], "relaxed_in": "r²SCAN", "starting_structure": "a calculated one from the Materials Project"}, "ground_state": {"method": "r²SCAN", "program": "our DFT code", "energy_above_hull_meV_per_atom": 0, "magnetic_order": "none"}, "notes_on_the_results": {"notes": ["Part of Sb 5p lies far down, among the s bands, which pull its lower mark down to −11.5 eV, and can pull its centre too, which comes out at −5.26 eV, so neither is given as a value."]}, "run_times": {"this_property": ["Our DFT code, r²SCAN single point with density of states (8 atoms, 5×5×5 k-mesh, 11×11×11 k-mesh for the density of states): 21 s on 16 vCPUs (Intel Xeon)."]}}